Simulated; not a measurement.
{"formula": "Cu2BeSiS4", "space_group": "I-42m", "property": "point defect", "of": {"defect": "Al on Si's site"}, "method": {"name": "r²SCAN supercell at one k-point, searched from several starting structures in PBEsol, corrected for its size, and set against HSE06's band edges", "program": "VASP 6.6.1, with our DFT code for the band edges and the permittivity, and pydefect 0.10.1 for the correction", "known_error": "Twenty-four acceptors' levels were 0.26 eV from measured ones on average, and mostly too deep; formation energies were 0.5 eV off for Schottky and Frenkel pairs, nearly all in halides, and a like calculation of neutral oxygen vacancies was 0.8 eV off."}, "notes": ["Charges from +1 to −1 were calculated, in a supercell of 48 atoms whose images lie 9.5 Å apart. There, at one mean-value k-point, away from Γ, VASP relaxed eight defect structures with PBEsol, and then, with r²SCAN, the best at each charge that the defect held. A relaxation stops, often at its first step in the second functional, once it is predicted to gain under 4 meV more in the first or 8 meV in the second, and that gain is counted. One that runs out of steps may have up to 50 meV left. The size correction (after Kumagai and Oba) uses a static permittivity of 8.3 to 8.8 by axis.", "The remaining notes are on the crystal's structure and ground state.", "r²SCAN puts Cu's and Ag's filled d levels too high, so such a compound's gap is typically 0.6 to 1.1 eV too narrow, and can close."], "caution": "Some of these results are doubtful; see the notes after them.", "values": {"host_band_gap_eV": 2.71, "stable_charges": [0, -1], "transition_levels": [{"charges": "0/-1", "above_valence_band_eV": 0.02, "below_conduction_band_eV": 2.69, "kind": "probably a shallow acceptor"}], "formation_energy_with_fermi_level_at_valence_band_top_eV": {"0": 1.21, "-1": 1.24}, "formation_energy_with_fermi_level_in_mid_gap_eV": -0.12, "growth_for_these_energies": {"favours_the_defect": "most", "chemical_potentials_from_elements_at_0_K_eV": {"Al": -1.86, "Si": -0.28}, "in_equilibrium_with": ["the phases into which the crystal would decompose, in its place", "solid Cu₄Si from our own calculations", "solid SiS₂ from the Materials Project", "solid Cu₅Si₂S₇ (structure by analogy)", "solid CuAlS₂ from the Materials Project"]}, "unpaired_electrons": {"0": 1, "-1": 0}}, "structure": {"cell": {"a": 5.005, "c": 10.596}, "sites": [["Cu", "4d", 0, 0.5, 0.25], ["Be", "2a", 0, 0, 0], ["Si", "2b", 0, 0, 0.5], ["S", "8i", 0.2493, 0.2493, 0.1158]], "relaxed_in": "r²SCAN", "starting_structure": "a calculated one, made by putting other elements into a structure from the Materials Project or the Crystallography Open Database and relaxing it with the learned potential PET-OMat"}, "ground_state": {"method": "r²SCAN", "program": "our DFT code", "energy_above_hull_meV_per_atom": 35, "magnetic_order": "none"}, "notes_on_the_results": {"notes": ["Aligned by the mean electrostatic potential, HSE06's valence-band top lies 0.72 eV below r²SCAN's, and its conduction-band bottom 0.12 eV above r²SCAN's, whose gap is 1.88 eV with the supercell's settings. Unless it is said below, a deep level stays put while those edges move, so its depth changes by that edge's shift.", "At a charge of 0 the hole has a wide orbital made of the band's own states, so that hole's energy is counted from the valence-band top, and moves with it from r²SCAN to HSE06.", "At a charge of −1, it has 4 S at 2.25 Å, where Si had 4 S at 2.16 Å. At a charge of 0, with one unpaired electron, it has 4 S at 2.25 Å, where Si had 4 S at 2.16 Å.", "These energies put the crystal 20 meV per atom above its competing phases of other formulas, which is within the functional's error, so it is taken as level with them, which narrows the chemical potentials' range or fixes them.", "These further numbers aren't settled. At a charge of 0 the search for a trapped hole found one that is bound by 0.43 eV, but only 19% of it lies on its leading atom. The distortion that traps the hole costs 0.17 eV, so that its light would peak at 2.10 eV.", "With the Fermi level at the valence-band top, the formation energy is 1.59 eV at a charge of +1. By these runs that charge is never stable, and in a larger cell the defect may not keep it.", "With the Fermi level less than 1.47 eV below the conduction-band bottom its energy is below zero, so it would form until it had pushed the Fermi level back.", "The level (0/−1) is probably shallow, since nearly all of its depth is the correction for the cell's size. Only the nearest neighbours are listed, so longer bonds may be left out. HSE06 often makes so wide a gap too narrow, by a few tenths of an eV or, in the widest, by over 2 eV, so levels may lie further from one edge or both than is given, and one just inside the true gap may be missed. The edges' error also passes into the formation energies of charged states, and of those with a shallow or localised carrier.", "The remaining notes are on the crystal's structure and ground state.", "The crystal lies 35 meV per atom above another structure of this formula, one from our own calculations in space group I-4."]}, "run_times": {"this_property": ["Our DFT code, r²SCAN single point (8 atoms, 75 k-points): 7 s on 4 vCPUs (AMD EPYC).", "Our DFT code, HSE06 single point with band energies (8 atoms, 75 k-points, bands at 4 k-points): 46 s on 16 vCPUs (AMD EPYC).", "Our DFT code, r²SCAN single point with band energies (8 atoms, 147 k-points, bands at 4 k-points): 11 s on 4 vCPUs (AMD EPYC).", "Our DFT code, r²SCAN DFPT Γ-point phonons, permittivity and Born charges with their ground state (8 atoms, 128 k-points, further k-points of its own for the field's response): 20 s on 16 vCPUs (AMD EPYC).", "pydefect, finite-size charge corrections, 15 runs: 2 to 4 s each on 4 vCPUs (AMD EPYC), summing to 35 s.", "Its runs, timed or not, include those on the perfect crystal, and any on an element, but not those behind its hull of competing phases."]}}